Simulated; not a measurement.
{"formula": "Ag2ScTi2S6", "space_group": "P-31m", "property": "orbital make-up of the electronic states", "method": {"name": "r²SCAN, with Löwdin's projections of the states", "program": "our DFT code", "known_error": "In our tests on 61 crystals, our DFT code and VASP agreed within 0.05 eV on a centre and 1 point on a share nine times in ten, but another choice of orbitals often changes a share by 10 to 60% of itself, and typically moves a centre by 0.1 eV, or by 0.3 for an early metal's d and 0.7 for a metal's p."}, "notes": ["Our DFT code projects the states on free atoms' orbitals, made orthogonal by Löwdin's method, and our own script averages over energy, so counts and shares are approximate.", "A shell's centre is the mean energy of the middle 80% of its filled states, over all its element's atoms, and its marks are the means around their 10% and 90% points. Its count includes its share of the bonds, so a formally empty shell has one too.", "Energies are from the Fermi level, and states are counted down to −12 eV, or −17 for Sc 3d, Ti 3d and S 3p. A shell may have gaps between its marks, so its centre is a mean and needn't be a level. Weight in a distant band can pull a mark far out, and the centre too.", "Densities of states are of both spins, and are converged to about 5%, except beside narrow peaks and in dips. Those at the Fermi level are averaged over about 0.1 eV, so beside a steep edge they take in its tail.", "The rest of the states lies in shells that aren't named, such as most elements' outer s, or in no orbital, as between the atoms. Most metals' empty p shells aren't projected on, so their neighbours' counts and shares take in part of that weight.", "The d shell of Sc is wide enough to take in part of the neighbours' states, so its weight in the filled states and at the Fermi level can be too high.", "The remaining notes are on the crystal's structure and ground state.", "Without a U, r²SCAN can turn an insulating sulfide or selenide with moments into a metal, as r²SCAN did GaV₄S₈ in our tests, though most such metals had no gap in HSE06 either."], "caution": "The crystal's structure or ground state is in some doubt; see the notes after the results.", "structure": {"cell": {"a": 6.182, "c": 6.459}, "sites": [["Ag", "2c", "1/3", "2/3", 0], ["Sc", "1b", 0, 0, 0.5], ["Ti", "2d", "1/3", "2/3", 0.5], ["S", "6k", 0.3422, 0, 0.2808]], "relaxed_in": "r²SCAN", "starting_structure": "a calculated one from the Alexandria database"}, "values": {"filled_shells": {"Ag 4d": {"electrons_per_atom": 9.8, "centre_eV": -4.27, "lower_mark_eV": -5.5, "upper_mark_eV": -2.5}, "Sc 3d": {"electrons_per_atom": 1.7, "centre_eV": null, "lower_mark_eV": null, "upper_mark_eV": -1.6}, "Ti 3d": {"electrons_per_atom": 2.6, "centre_eV": -3.58, "lower_mark_eV": null, "upper_mark_eV": -0.5}, "S 3p": {"electrons_per_atom": 4.8, "centre_eV": -3.94, "lower_mark_eV": -5.8, "upper_mark_eV": -1.9}}, "states_at_the_fermi_level_per_eV_per_atom": 0.45, "mean_states_per_eV_per_atom_in_ranges_from_the_fermi_level": {"−1.5 to 0 eV": 0.15, "−0.3 to 0 eV": 0.3, "0 to 0.3 eV": 0.61, "0 to 1.5 eV": 0.67}, "shares_at_the_fermi_level_percent": {"Ti 3d": 77, "S 3p": 12, "Sc 3d": 5, "Ag 4d": 2, "the rest": 5}, "states_at_the_fermi_level_per_eV_per_atom_of_its_element": {"Ag 4d": 0.04, "Sc 3d": 0.24, "Ti 3d": 1.91, "S 3p": 0.1}}, "ground_state": {"method": "r²SCAN", "program": "our DFT code", "energy_above_hull_meV_per_atom": 47, "magnetic_order": "antiferromagnetic"}, "notes_on_the_results": {"notes": ["Part of Sc 3d lies far down, among the s bands, which pull its lower mark down to −10.8 eV, and can pull its centre too, which comes out at −4.00 eV, so neither is given as a value.", "Part of Ti 3d lies far down, among the s bands, which pull its lower mark down to −8.2 eV, so that isn't given as a value.", "Within 1.5 eV of the Fermi level the density of states, per eV and atom and averaged over about 0.1 eV, is highest (1.16) at +0.55 eV. It stays above half of that from +0.08 to +0.83 eV. Unaveraged, it is under 0.002, as in a gap or a very light band, from about −0.93 to −0.38 eV.", "The remaining notes are on the crystal's structure and ground state.", "DFT often gives a metal weak moments that the real one lacks, so this one's may not be real.", "The ground state's Fermi level lies about 0.3 eV above a gap of about 0.6 eV, with 2 electrons between them for every 22 atoms."]}, "run_times": {"this_property": ["Our DFT code, r²SCAN single point with density of states (22 atoms, 147 k-points, 720-point k-mesh for the density of states, spin-polarised): 50 s on 16 vCPUs (AMD EPYC)."]}}